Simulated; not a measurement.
{"material": "amorphous SiO₂/largely crystalline HfO₂ with an oxide layer of 75% Ta and 25% Ga", "family": "dipole layers between amorphous silica and largely crystalline hafnia", "design": {"dopant": "Ga", "codopant": "Ta", "share": 75}, "added_cations_1e14_per_cm2": {"Ga": 1.81, "Ta": 5.44}, "method": "Learned potentials made this structure. NEP89 quenched the two films, and PET-MAD relaxed them, and then, with every mass set to 25 u, melted the middle of the stack at 5000 K, held it at 3200 K for 4.5 ps, cooled it to 1400 K in 9 ps and then to 100 K, and relaxed it. r²SCAN in our DFT code at 500 eV (PAW, Γ point, dipole correction) then relaxed it for up to 12 steps, towards 0.12 eV/Å. Atoms tagged 0 stayed where the potentials put them, and those tagged 2 moved as one body. The undoped stacks' and crystalline oxides' values were calculated beforehand in our DFT code, with the same PAW files. A threshold shift is the vacuum step of a blank, which is the same stack with a layer of HfO₂, less this stack's.", "check_against_measurements": {"summary": "This method missed its check against measured shifts twice. At first, against the stack with no layer, only three of La, Al, Y, Mg and Sc had the right sign, where four were asked. The blank was brought in after that, and Ti, Ta, Sr and three lanthanides were tried, the last with Y standing in for them in the melt. Differences between layers were then 0.32 V off (root mean square), where 0.25 was allowed and predicting no change gives 0.44. Against the blank, ten of the 11 shifts were too negative, and two of the three measured as positive weren't reproduced. The most negative shift was about twice the largest reported for it, and for the four new elements with negative measured shifts, differences were no better than predicting none. So the check supports a large change's direction, and not its size. Most measured doses are unknown, and two values are inferred from abstracts. The other elements, and the gap, thickness and energy, are unchecked.", "properties": {"threshold shift": {"bar": "missed, with differences between layers 0.32 V off, where 0.25 was allowed and predicting no change gives 0.44, and two of three measured positive shifts not reproduced", "least_change_taken_as_resolved": "0.75 V"}}}, "limits": "There is no silicon channel, gate metal or fixed charge, and the layer was put at the interface by hand. The potentials have no explicit long-range electrostatics. PET-MAD's energies favour large dipoles more than r²SCAN's do, so it probably exaggerates differences between layers. The slab's free faces can set its gap. The melt's height is fixed by an assumed volume for each oxide, which the added thickness mostly repeats.", "zero_of_the_shifts": "The blank only adds HfO₂ to HfO₂, which should shift nothing, yet its vacuum step lies 0.26 ± 0.05 V from that of the stack with no layer, for an unknown cause. So the zero of these shifts is unsure by about that much, and those from the blank were mostly more negative than the measured ones. This layer's mean shift is negative from the blank and positive from the stack with no layer, so the calculation doesn't show which way it moves a threshold.", "cells": 127, "threshold_shift_V": {"mean": -0.124, "standard_error": 0.075}, "added_thickness_angstrom": {"mean": 3.027, "standard_error": 0.021}, "slab_gap_r2SCAN_plus_HSE06_opening_eV": {"mean": 4.807, "standard_error": 0.043}, "energy_per_cation_from_crystalline_oxide_eV": {"mean": 0.25, "standard_error": 0.031}, "single_cells_shifts_V": [0.45, -0.19, -0.5, 0.04, 0.77, 0.41, -0.44, -1.61, -0.99, -2.79, -0.29, -2.52, -2.49, -1.44, 0.7, 0.3, -0.15, -0.1, 0.6, -0.26, -0.09, 0.33, 0.67, 0.39, -0.74, -0.92, -0.69, -1.13, 0.87, -0.74, -1.2, 0.0, 1.0, 1.21, 0.11, -0.05, 0.52, 0.93, 1.12, -0.24, 0.53, 0.33, -0.14, 0.25, 0.53, 1.88, 0.73, 0.32, 0.39, -0.57, -0.46, 1.09, -0.07, 0.08, 0.05, -0.79, -1.66, 0.08, 0.21, 0.47, 0.1, -1.2, 0.21, -0.82, 1.27, 0.98, 0.29, -1.49, 0.3, 0.04, -0.28, 0.93, -0.45, -1.05, 0.7, -0.84, -1.44, 0.22, -0.98, 0.14, -0.74, 0.61, -0.47, -1.45, -1.24, -0.8, 0.62, -1.03, 0.58, -0.04, -0.19, 0.28, 0.87, 0.14, 0.14, -0.52, 1.65, 0.1, -0.45, -0.37, -0.14, 0.79, -0.56, 0.44, 0.49, -0.12, 0.57, 0.39, -1.36, 0.12, -0.86, 0.14, -0.26, 0.58, -0.04, 0.54, 1.16, -0.23, -1.69, -0.19, -1.19, -0.08, -1.83, -0.83, -0.44, 0.33, 0.11], "report": "Means over 127 cells, each ± its standard error. Of its oxygens, 32% also bind Si and 47% Hf. Its depths have a standard deviation of 2.1 Å.\nTa: effective coordination number 4.9, with Ta–O bonds of 1.93 Å. Of its oxygens, 22% also bind Si and 58% Hf. Its depths have a standard deviation of 1.7 Å.\nAgainst the stack with no layer, Si–O–Si bridges change by −0.7 ± 0.2 a cell, and oxygens on just one Si by +1.5 ± 0.3. Against the blank, whose HfO₂ itself opens about two bridges, they change by +1.3 ± 0.2 and −2.6 ± 0.3.\nThickness added to the stack with no layer: +3.03 ± 0.02 Å. The melt was held 2.90 Å taller, by an assumed 40.0 Å³ for each added cation with its oxygen, so this thickness mostly repeats an input.\nGap of the whole slab: 4.81 ± 0.04 eV, against 5.09 in the blank. It is r²SCAN's mean of 3.68 eV, plus the 1.12 eV that HSE06 adds in 4 of the cells.\nIn r²SCAN the highest filled state lies 95% on O, with 32% in the two unmelted outer layers. In r²SCAN the lowest empty state lies 46% on Ta, 37% on O, 13% on Hf, with 11% in the two unmelted outer layers. A state's shares are as our DFT code divides it among the atoms, and another division would give other shares.\nEnergy to take in a cation from Ga₂O₃ (space group 12, relaxed in r²SCAN in VASP) and Ta₂O₅ (space group 15, relaxed in r²SCAN in VASP): +0.25 ± 0.03 eV. It includes what the fast quench leaves in the glass.\nr²SCAN's root mean square force on the melted atoms was 0.19 eV/Å before it relaxed them. The largest force left in a cell has a median of 0.10 eV/Å, and is at most 2.53.", "run_times": ["melt and quench of 2 cells with the learned potential PET-MAD, 64 runs (170 atoms): 2,412 to 5,219 s each on 4 vCPUs (AMD EPYC, Intel Xeon).", "r²SCAN relaxation in our DFT code, 128 runs (170 atoms): 120 to 754 s each on 16 vCPUs (AMD EPYC, Intel Xeon).", "HSE06 single point in our DFT code, 4 runs (170 atoms): 473 to 785 s each on 16 vCPUs (AMD EPYC, Intel Xeon)."]}